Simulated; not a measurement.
{"reaction": "SiCl3(OtBu) → SiCl2(OtBu) + Cl", "what": "Loss of Cl from (tert-butoxy)trichlorosilane as a radical, in the gas", "ligands": {"OtBu": "tert-butoxo"}, "about": "Each species is calculated as one uncharged molecule in vacuum, in its lowest form found, whatever its form in a real solid, liquid or vapour. Molecules are chosen to fill series, and some have never been made.", "series": ["Loss of Cl from MCl3(OtBu) as a radical, in the gas", "Loss of X from Si(OtBu)X3 as a radical, in the gas", "Loss of Cl from SiCl3Z as a radical, in the gas"], "method": {"program": "The DFT code, in Gaussian basis sets, with all electrons and scalar relativity (X2C).", "structures": "Shapes, conformers and spins were searched with the learned potential OrbMol-v2. The lowest few of each spin were then relaxed in PBE0-D3(BJ), which also gave the harmonic vibrations. That used x2c-TZVPPall on C and H, and the energies' basis on other atoms.", "energies": "Single points on those structures, each with a search for lower electronic states, in x2c-TZVPPall (quadruple zeta from K on) with added diffuse functions, and with no counterpoise correction. Open shells are unrestricted, and so is a singlet where that lowers it. Each species has the spin that is lowest in ωB97M-V, which is the main method. ωB97M(2) is a double hybrid.", "CCSD(T)": "On restricted Hartree–Fock orbitals, in x2c-TZVPPall, plus MP2's change on going to x2c-QZVPPall with added diffuse functions. Hf to Hg instead have cc-pwCVTZ-PP and cc-pwCVQZ-PP, with core potentials. The valence is correlated, with any shells just under it, and the rest is frozen. It isn't extrapolated to a complete basis.", "thermal_terms": "An ideal gas at 1 bar, of rigid rotors with PBE0-D3(BJ)'s unscaled harmonic vibrations. The entropy of modes under about 100 cm⁻¹ is damped by Grimme's formula. Only one conformer counts, so entropies and free energies of floppy molecules are rough. All the methods share these terms, and the spin–orbit shift.", "charges_and_bond_orders": "Intrinsic charges and spin populations come from the DFT code's own form of intrinsic atomic orbitals, and bond orders are Wiberg–Mayer indices in similar orbitals.", "spin_orbit_coupling": "Only degenerate radicals' first-order lowering is counted, from their PBE0 orbitals, or for a free atom from the DFT code's built-in PBE atom."}, "check_against_measurements": "On 36 measured main-group bond enthalpies (nearly all to H, halogens or alkyls, and none of them to Ga or In), ωB97M-V is off by a mean of 10 kJ/mol (3.1%), and passes the marks that were set beforehand. Its changes between like molecules are 18% off, and 40 of the 40 clear ones have the right sign. The other methods' mean errors are PBE0-D3(BJ) 4.7% on 39, r²SCAN-D4 5.4% on 39, ωB97M(2) 3.3%, CCSD(T) 3.3% on 38. Cases that the two ωB97M functionals were probably fitted to don't count for those.", "check_of_the_search": "Of 139 random reactions that were searched again, with 2.5 times the effort and other random starts, 0 of 263 species and 2 of 32 saddles came out over 4 kJ/mol lower. The largest fall in a barrier was 41 kJ/mol (13%). The reaction enthalpies moved by a mean of 0.1 kJ/mol (0.04%). That leaves out 1 whose repeat hadn't ended.", "products_less_reactants": {"enthalpy_at_298_K_kJ_per_mol": {"ωB97M-V": 476.3, "PBE0-D3(BJ)": 455.8, "r²SCAN-D4": 454.2, "ωB97M(2)": 470.4, "CCSD(T)": 465.0}, "agreement": "The 5 values agree on its sign. They span 22 kJ/mol, or 5% of ωB97M-V's.", "its_parts_kJ_per_mol": {"ωB97M-V electronic energy": 483.7, "spin–orbit shift": -3.7, "PBE0-D3(BJ) zero-point energy": -6.6, "heating to 298 K": 2.9}, "PBE0-D3(BJ)_entropy_at_298_K_J_per_mol_K": 145, "ωB97M-V_Gibbs_energy_at_1_bar_kJ_per_mol": {"298 K": 433, "500 K": 403, "700 K": 374}, "D3(BJ)_dispersion's_part_of_PBE0's_value_kJ_per_mol": 8.4}, "the_broken_bond_in_PBE0-D3(BJ)": {"ligand": "Cl", "distances_Å": {"Si–Cl": 2.039}, "bond_order": 0.86, "relaxed_force_constant_N_per_m": 283, "ligand's_intrinsic_charge_e": -0.32, "ligand's_Bader_charge_e": -0.76, "electronic_energy_to_part_the_unrelaxed_fragments_kJ_per_mol": 466, "their_relaxation_afterwards_kJ_per_mol": {"the rest": -5, "the ligand": 0}}, "ceilings_on_the_rate": {"method": "A rough ceiling, as no path was searched: the equilibrium constant, times the rate at which the two products would rejoin if every collision of hard spheres 5 Å across did so, and at most kT/h. A barrier to rejoining, a change of spin or the need to line up makes the real rate lower, perhaps by powers of ten. It's the forward rate alone, in the high-pressure limit, so a small molecule at a reactor's pressure can be far slower, and a surface far faster. The rates aren't checked against measurements, and an error of 10 kJ/mol changes one 8-fold at 300 °C. The methods share their entropies, whose error can be tenfold too, and isn't in the spread.", "200 °C": {"log10_of_the_rate_per_s": {"ωB97M-V": -35.1, "PBE0-D3(BJ)": -32.9, "r²SCAN-D4": -32.7, "ωB97M(2)": -34.5, "CCSD(T)": -33.9}, "spread_across_methods_in_powers_of_ten": 2.4, "in_ωB97M-V": {"set_by": "the products' parting", "ΔH_kJ_per_mol": 477, "log10_of_the_prefactor_of_exp(−ΔH/RT)_per_s": 17.5}}, "300 °C": {"log10_of_the_rate_per_s": {"ωB97M-V": -26.0, "PBE0-D3(BJ)": -24.1, "r²SCAN-D4": -24.0, "ωB97M(2)": -25.4, "CCSD(T)": -25.0}, "spread_across_methods_in_powers_of_ten": 2.0, "in_ωB97M-V": {"set_by": "the products' parting", "ΔH_kJ_per_mol": 477, "log10_of_the_prefactor_of_exp(−ΔH/RT)_per_s": 17.5}}, "400 °C": {"log10_of_the_rate_per_s": {"ωB97M-V": -19.6, "PBE0-D3(BJ)": -18.0, "r²SCAN-D4": -17.8, "ωB97M(2)": -19.1, "CCSD(T)": -18.7}, "spread_across_methods_in_powers_of_ten": 1.7, "in_ωB97M-V": {"set_by": "the products' parting", "ΔH_kJ_per_mol": 477, "log10_of_the_prefactor_of_exp(−ΔH/RT)_per_s": 17.4}}}, "species": [{"species": "SiCl3(OtBu)", "name": "(tert-butoxy)trichlorosilane", "formula": "C4H9Cl3OSi", "spin": "singlet", "starts_relaxed": {"by the learned potential": 24, "by DFT, until clearly higher": 3}, "in_PBE0-D3(BJ)": {"bonds_to_the_centre": [{"ligand": "Cl", "count": 2, "distances_Å": {"Si–Cl": 2.039}, "bond_order": 0.86, "relaxed_force_constant_N_per_m": 283, "ligand's_intrinsic_charge_e": -0.32}, {"ligand": "Cl", "count": 1, "distances_Å": {"Si–Cl": 2.025}, "bond_order": 0.91, "relaxed_force_constant_N_per_m": 304, "ligand's_intrinsic_charge_e": -0.29}, {"ligand": "OtBu", "count": 1, "distances_Å": {"Si–O": 1.596}, "bond_order": 0.84, "relaxed_force_constant_N_per_m": 537, "ligand's_intrinsic_charge_e": -0.39}], "angles_degrees": {"Cl–Si–Cl": [107, 108, 109], "Cl–Si–O": [107, 112, 113]}, "centre's_charge_e": {"intrinsic": 1.31, "Bader": 3.06}, "dipole_moment_D": 2.78, "highest_filled_level_eV": -8.73, "orbital_gap_eV": 8.34, "zero_point_energy_kJ_per_mol": 347.8, "entropy_at_298_K_J_per_mol_K": 455, "strongest_harmonic_infrared_bands_[cm⁻¹,km/mol]": [[596, 184], [618, 196], [1117, 437], [1210, 143], [3146, 75]], "atoms_Å": "Si 0.000 0.000 0.000; Cl -0.632 1.088 -1.605; Cl -1.519 -0.018 1.356; Cl 0.341 -1.903 -0.600; C 2.890 1.550 2.105; C 1.890 1.835 1.001; C 2.575 2.430 -0.216; C 0.774 2.735 1.501; O 1.366 0.543 0.621; H 3.363 2.477 2.434; H 2.392 1.091 2.960; H 3.664 0.871 1.749; H 1.856 2.615 -1.015; H 3.049 3.376 0.047; H 3.341 1.749 -0.588; H 0.037 2.923 0.718; H 1.187 3.696 1.808; H 0.269 2.289 2.358"}}, {"species": "SiCl2(OtBu)", "name": "(tert-butoxo)dichlorosilicon", "formula": "C4H9Cl2OSi", "spin": "doublet", "⟨S²⟩_in_ωB97M-V": 0.752, "starts_relaxed": {"by the learned potential": 32, "by DFT, until clearly higher": 3}, "in_PBE0-D3(BJ)": {"bonds_to_the_centre": [{"ligand": "Cl", "count": 1, "distances_Å": {"Si–Cl": 2.07}, "bond_order": 0.91, "relaxed_force_constant_N_per_m": 241, "ligand's_intrinsic_charge_e": -0.32}, {"ligand": "Cl", "count": 1, "distances_Å": {"Si–Cl": 2.05}, "bond_order": 0.96, "relaxed_force_constant_N_per_m": 267, "ligand's_intrinsic_charge_e": -0.29}, {"ligand": "OtBu", "count": 1, "distances_Å": {"Si–O": 1.616}, "bond_order": 0.9, "relaxed_force_constant_N_per_m": 481, "ligand's_intrinsic_charge_e": -0.38}], "angles_degrees": {"Cl–Si–Cl": [109], "Cl–Si–O": [106, 112]}, "centre's_charge_e": {"intrinsic": 0.99, "Bader": 2.29}, "centre's_intrinsic_spin_population": 0.72, "dipole_moment_D": 2.99, "highest_filled_level_eV": -6.42, "orbital_gap_eV": 3.69, "zero_point_energy_kJ_per_mol": 341.2, "entropy_at_298_K_J_per_mol_K": 435, "strongest_harmonic_infrared_bands_[cm⁻¹,km/mol]": [[574, 181], [1075, 341], [1210, 135], [1396, 51], [3142, 61]], "atoms_Å": "Si 0.000 0.000 0.000; Cl -1.085 -0.354 -1.727; Cl 1.349 1.498 -0.371; C -2.095 -1.531 1.742; C -2.102 -0.015 1.845; C -2.021 0.427 3.294; C -3.322 0.576 1.160; O -0.933 0.536 1.206; H -1.193 -1.944 2.198; H -2.147 -1.856 0.701; H -2.959 -1.946 2.264; H -2.898 0.082 3.845; H -1.128 0.018 3.768; H -1.977 1.515 3.354; H -3.289 1.665 1.208; H -4.233 0.235 1.654; H -3.362 0.276 0.113"}}, {"species": "Cl", "name": "chlorine atom", "formula": "Cl", "smiles": "[Cl]", "spin": "doublet", "⟨S²⟩_in_ωB97M-V": 0.752}], "run_times": ["search over shapes, conformers and spins, with the learned potential OrbMol-v2, 2 runs (17 to 18 atoms): 84 to 97 s each on 4 vCPUs (AMD EPYC).", "PBE0-D3(BJ) relaxations and vibrations, in the DFT code, 2 runs (17 to 18 atoms): 314 to 367 s each on 8 vCPUs (AMD EPYC).", "single points in four functionals, with PBE0's charges and bond orders, in the DFT code, 2 runs (17 to 18 atoms): 102 to 131 s each on 8 vCPUs (AMD EPYC).", "PBE0-D3(BJ) relaxations and vibrations, in the DFT code (1 atoms): 5 s on 4 vCPUs (Intel Xeon).", "single points in four functionals, with PBE0's charges and bond orders, in the DFT code (1 atoms): 7 s on 4 vCPUs (Intel Xeon).", "CCSD(T) in a triple-zeta basis, and MP2 in a quadruple-zeta one, in the DFT code (18 atoms): 748 s on 16 vCPUs (AMD EPYC).", "CCSD(T) in a triple-zeta basis, and MP2 in a quadruple-zeta one, in the DFT code, in which at least one calculation stopped for want of memory (17 atoms): 81 s on 16 vCPUs (AMD EPYC).", "CCSD(T) in a triple-zeta basis, and MP2 in a quadruple-zeta one, in the DFT code (17 atoms): 943 s on 32 vCPUs (AMD EPYC).", "CCSD(T) in a triple-zeta basis, and MP2 in a quadruple-zeta one, in the DFT code (1 atoms): 4 s on 4 vCPUs (AMD EPYC).", "PBE0-D3(BJ) single points of the two unrelaxed fragments, in the DFT code (17 atoms): 18 s on 4 vCPUs (AMD EPYC)."]}